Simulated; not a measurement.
{"formula": "SrCa4Au2", "space_group": "P2_1/m", "property": "Mössbauer parameters", "of": {"nucleus": "197Au"}, "method": {"name": "r²SCAN", "program": "dft", "known_error": "Those of linear gold(I) were 11 to 38% too small, and those of square-planar gold(III) up to 1.9 mm/s off, most of all where the measured one is near zero."}, "notes": ["Spin–orbit coupling is left out, which can move the gradients at and beside Au. In our tests it moved some heavy elements' by next to nothing, and Bi's in Bi₂Se₃ by over half.", "The line was fitted to shifts from −1.47 to +2.45 mm/s, so one outside that range may be further off."], "values": {"sites": {"Au1": {"isomer_shift_mm_per_s": null, "quadrupole_splitting_mm_per_s": 0.99, "Vzz_1e21_V_per_m2": 9.3, "asymmetry": 0.01, "Vzz_axis": "at 28° to its shortest bond (to Ca)"}, "Au2": {"isomer_shift_mm_per_s": null, "quadrupole_splitting_mm_per_s": -1.37, "Vzz_1e21_V_per_m2": -12.4, "asymmetry": 0.49, "Vzz_axis": "at 81° to its shortest bond (to Ca)"}}}, "structure": {"cell": {"a": 8.197, "b": 6.761, "c": 8.941, "beta": 112.54}, "sites": [["Sr", "2e", 0.0048, 0.25, 0.3433], ["Ca", "2e", 0.3381, 0.25, 0.7688], ["Ca", "2e", 0.6182, 0.25, 0.4835], ["Ca", "4f", 0.243, 0.0003, 0.0772], ["Au", "2e", 0.5882, 0.25, 0.1283], ["Au", "2e", 0.98, 0.25, 0.784]], "relaxed_in": "r²SCAN", "starting_structure": "a calculated one from the Alexandria database"}, "ground_state": {"method": "r²SCAN", "program": "dft", "energy_above_hull_meV_per_atom": 51, "magnetic_order": "none"}, "notes_on_the_results": {"notes": ["The parameters are for atoms at rest. Velocities are for the γ ray of 77.3 keV. The splitting has the sign of eQVzz, for the ground level's tabulated quadrupole moment Q of +547 mb (Stone, IAEA, INDC(NDS)-0833, 2021). A site's number counts its element's sites in the structure's order.", "At Au1 the isomer shift comes out as +6.76 mm/s.", "At Au2 the isomer shift comes out as +6.60 mm/s.", "By Löwdin's projections in the DFT code, Au1's d orbitals hold 9.69 electrons, and dxy + dx²−y² − (dxz + dyz)/2 − dz² is +0.01, with z along the axis of Vzz; Au2's d orbitals hold 9.68 electrons, and dxy + dx²−y² − (dxz + dyz)/2 − dz² is 0.00, with z along the axis of Vzz. These counts move charge from anions to cations, so they compare only between sites with like neighbours, and to about 0.03 electron. A positive imbalance makes Vzz more positive, but uneven p orbitals, which aren't counted, often outweigh it.", "The isomer shift is against a source in Pt, from the density at the nucleus by a straight line that is fitted to the measured shifts of 12 sites. It misses those by nearly a fifth of their range, so the shift isn't given as a value."]}, "run_times": {"this_property": ["r²SCAN single point with electric field gradients (14 atoms, 420 k-points): 46 s on 16 vCPUs (Intel Xeon).", "r²SCAN single point with electric field gradients on a coarser k-mesh as a check (14 atoms, 216 k-points): 73 s on 4 vCPUs (Intel Xeon).", "r²SCAN single point (14 atoms, 216 k-points): 23 s on 16 vCPUs (AMD EPYC).", "Together these used 23 vCPU-minutes."]}}